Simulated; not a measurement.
{"formula": "Ba2In2Se5", "space_group": "Pbca", "property": "relaxed structure and ground state", "method": {"name": "SCAN", "program": "VASP 6.6.1", "in_general": "The crystal is relaxed with density functional theory in VASP, a plane-wave PAW code, using SCAN, a meta-GGA functional, with spin. DFT starts from a learned potential's guess (PET-MAD or PET-OMat) where that lies near the starting structure, and from the starting structure too where the guess goes far. A few collinear magnetic orders are tried wherever a moment survives, and the relaxation keeps the starting symmetry unless such an order lowers it. All this is at 0 K, for perfectly ordered crystals, without zero-point energy, spin–orbit coupling, a Hubbard U or long-range dispersion forces. VASP gives the energies, forces and stresses, and our own optimiser moves the atoms and the cell, with the stress corrected for the finite cutoff."}, "structure": {"cell": {"a": 12.349, "b": 13.762, "c": 13.307}, "sites": [["Ba", "8c", 0.0033, 0.1928, 0.0285], ["Ba", "8c", 0.2503, 0.6901, 0.746], ["In", "8c", 0.0596, 0.5505, 0.1977], ["In", "8c", 0.2265, 0.0288, 0.4654], ["Se", "8c", 0.0031, 0.7261, 0.2189], ["Se", "8c", 0.0687, 0.5722, 0.8909], ["Se", "8c", 0.0912, 0.0254, 0.8779], ["Se", "8c", 0.2366, 0.0416, 0.1447], ["Se", "8c", 0.2405, 0.2124, 0.4883]], "relaxed_in": "SCAN", "starting_structure": "a measured one from the Crystallography Open Database", "before_relaxation": {"space_group": "Pbca", "cell": {"a": 12.225, "b": 13.657, "c": 13.182}, "sites": [["Ba", "8c", 0.0049, 0.1926, 0.0299], ["Ba", "8c", 0.2496, 0.6904, 0.744], ["In", "8c", 0.0602, 0.5511, 0.1957], ["In", "8c", 0.2281, 0.0267, 0.4651], ["Se", "8c", 0.0022, 0.7264, 0.2174], ["Se", "8c", 0.0675, 0.5734, 0.8928], ["Se", "8c", 0.0906, 0.0261, 0.876], ["Se", "8c", 0.2334, 0.0431, 0.1449], ["Se", "8c", 0.2403, 0.2113, 0.4874]]}}, "values": {"volume_Å3_per_atom": 31.41, "density_g_per_cm3": 5.28, "formation_energy_eV_per_atom": -1.47, "band_gap_eV": 1.86, "least_direct_gap_eV": 1.86, "magnetic_order": "none"}, "measured": ["Measured at an unlisted temperature: a = 12.225 Å, b = 13.657 Å and c = 13.182 Å (Eisenmann and Hofmann, Zeitschrift für anorganische und allgemeine Chemie 580, 151, 1990; COD 1539701). The relaxed volume is 2.8% larger. In the measured cell, the relaxed fractional coordinates put every atom within 0.05 Å of its measured place."], "notes_on_the_results": {"notes": ["Relaxed Ba₂In₂Se₅: space group Pbca, 72 atoms in the primitive cell, 31.41 Å³ per atom, 5.28 g/cm³", "Neighbours: Ba1 has 8 Se at 3.24 to 3.88 Å. Ba2 has 8 Se (7 at 3.28 to 3.49 and 1 at 3.93 Å) [1 more Se at 4.63 Å]. In1 and In2 have 4 Se at 2.53 to 2.64 Å [InSe₄, with angles of 95 to 129°]. Se1 and Se5 have 1 In at 2.53 to 2.55 Å and 4 Ba at 3.25 to 3.49 Å. Se2 has 2 In at 2.59 and 2.60 Å (106° apart) and 2 Ba at 3.37 and 3.52 Å. Se3 has 2 In at 2.64 Å (114° apart) and 3 Ba (1 at 3.24, 1 at 3.45 and 1 at 3.47 Å). Se4 has 2 In at 2.61 and 2.62 Å (95° apart) and 3 Ba (1 at 3.47, 1 at 3.88 and 1 at 3.93 Å). The shortest In–In distance is 3.87 Å.", "Formation energy: −1.470 eV per atom, from bcc Ba (space group Im-3m), tetragonal In (space group I4/mmm) and trigonal Se (space group P3_121).", "Magnetism: no moments survive from a start with parallel spins.", "Band gap (SCAN): 1.86 eV, direct, at Γ."]}, "run_times": {"this_calculation": ["The learned potential PET-MAD, first guess at the structure, which DFT may not use (72 atoms): 16 s on 4 vCPUs (Intel Xeon).", "VASP, SCAN single point, 2 runs (72 atoms): 39 min (2 k-points, spin-polarised, light settings) and 1.9 h (3×3×3 k-mesh) on 16 vCPUs (AMD EPYC).", "The learned potential PET-OMat, finite-difference Hessian to precondition DFT's relaxation (72 atoms): 18 s on 4 vCPUs (AMD EPYC).", "VASP, SCAN relaxation (72 atoms, 2 k-points, 6 steps): 2.5 h on 16 vCPUs (AMD EPYC).", "VASP, SCAN single point with band energies (72 atoms, 4 k-points, bands at 47 k-points): 4.3 h on 16 vCPUs (Intel Xeon).", "Together these used 151 vCPU-hours."]}}